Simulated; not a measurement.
{"material": "amorphous P₂Sn₂O₉ on 4H-SiC", "family": "amorphous insulators on GaN and silicon carbide", "design": {"channel": "4H-SiC", "host": "Sn", "guest": "P", "share": 0.5, "nitrogen": 0}, "what": "one periodic stack of amorphous P₂Sn₂O₉ and 4H-SiC(0001), with two interfaces", "formula": "Sn16C120H24O84P16Si120", "method": "Quenched from the melt with the learned potential PET-MAD, and partly relaxed in r²SCAN with the channel's inner planes held. The barriers use this stack's line-up, HSE06 edges for the channel, and dielectric-dependent PBE0 edges for the vibrating glass. The channel is two mirrored halves, whose backs are capped with hydrogen and face each other across a gap.", "check_against_measurements": {"summary": "Barriers for holes were compared with 18 photoemission values from three groups, mostly of simple oxides on GaN. A change of insulator within one group's values was 0.63 eV off, against 1.03 eV for predicting no change, but among the metal oxides alone it was hardly better than predicting no change. Barriers for electrons failed the same check (1.6 eV off, no better than no change), and oxynitrides, the interface's own dipole and the other properties are unchecked.", "properties": {"barrier for holes": {"bar": "missed, with an error in a change of 0.63 eV, where 0.5 was allowed and predicting no change gives 1.03", "least_change_taken_as_resolved": "0.65 eV"}}, "failed": {"barrier for electrons": "an error in a change of 1.63 eV, against a bar of 0.50 and 1.60 for predicting no change"}}, "known_limit": "Against 12 measured cases on GaN and SiC, ten of this method's conduction edges were within about 0.8 eV, as often high as low. MgO's was about 3 eV too low, and that of an oxide of Al and Ti 1.5 eV too high. So a change in the barrier for electrons between insulators was no better than predicting none.", "caveats": ["By our own rule, a cell is partly crystallised if its cations' strongest Bragg peak is over half a perfect crystal's. Glassy ones have 0.15 to 0.4 of it, and some lie between.", "The hybrid's gaps of these glasses can miss those of real films by about 2 eV either way. Silica's is 9.9 eV against a measured 8.9 (Afanas'ev and Stesmans, 2000), and MgO's barriers on GaN are 2.3 eV for holes and 0.1 for electrons, against a measured 1.2 and 2.8 (Supardan and colleagues, 2019)."], "quench_ps": 13.8, "partly_crystallised": false, "strongest_bragg_peak_of_the_cations": 0.28, "barriers_ev": {"electrons": null, "holes": null}, "r2scan_gap_at_one_k_point_ev": 0.045, "largest_force_left_ev_angstrom": 0.116, "structure_from_learned_potential": {"lattice_angstrom": [[9.228, 5.328, 0.0], [-9.228, 5.328, 0.0], [0.0, 0.0, 46.599]], "sites_fractional": [["Si", 0.0001, 0.5098, 0.5882], ["Si", 0.1651, 0.8368, 0.5863], ["Si", 0.9943, 0.0055, 0.5899], ["Si", 0.1665, 0.3408, 0.5905], ["Si", 0.3396, 0.6729, 0.5878], ["Si", 0.328, 0.1669, 0.5884], ["Si", 0.5034, 0.499, 0.5891], ["Si", 0.6643, 0.8373, 0.5864], ["Si", 0.4985, 0.0018, 0.5874], ["Si", 0.666, 0.3366, 0.587], ["Si", 0.8372, 0.6735, 0.5866], ["Si", 0.8276, 0.168, 0.5888], ["C", 0.1693, 0.6704, 0.5744], ["C", 0.3309, 0.0028, 0.5746], ["C", 0.1629, 0.1703, 0.576], ["C", 0.3373, 0.503, 0.5757], ["C", 0.4986, 0.8367, 0.5727], ["C", 0.4967, 0.332, 0.5745], ["C", 0.667, 0.6673, 0.5751], ["C", 0.8334, 0.0047, 0.574], ["C", 0.6646, 0.1706, 0.5739], ["C", 0.8332, 0.5043, 0.5738], ["C", 0.0001, 0.8415, 0.574], ["C", 0.9983, 0.3392, 0.5764], ["Si", 0.1674, 0.667, 0.534], ["Si", 0.333, 0.0006, 0.534], ["Si", 0.1654, 0.1671, 0.5349], ["Si", 0.3343, 0.5003, 0.5348], ["Si", 0.4995, 0.8337, 0.5334], ["Si", 0.4989, 0.3327, 0.5341], ["Si", 0.6663, 0.6662, 0.5342], ["Si", 0.834, 0.0012, 0.5341], ["Si", 0.6665, 0.1672, 0.534], ["Si", 0.8334, 0.5004, 0.5337], ["Si", 0.9998, 0.8356, 0.5338], ["Si", 0.9996, 0.3344, 0.535], ["C", 0.1667, 0.5, 0.5207], ["C", 0.3333, 0.8333, 0.5207], ["C", 0.1667, 1.0, 0.5207], ["C", 0.3333, 0.3333, 0.5207], ["C", 0.5, 0.6667, 0.5207], ["C", 0.5, 0.1667, 0.5207], ["C", 0.6667, 0.5, 0.5207], ["C", 0.8333, 0.8333, 0.5207], ["C", 0.6667, 1.0, 0.5207], ["C", 0.8333, 0.3333, 0.5207], ["C", 0.0, 0.6667, 0.5207], ["C", 0.0, 0.1667, 0.5207], ["Si", 0.1667, 0.5, 0.48], ["Si", 0.3333, 0.8333, 0.48], ["Si", 0.1667, 1.0, 0.48], ["Si", 0.3333, 0.3333, 0.48], ["Si", 0.5, 0.6667, 0.48], ["Si", 0.5, 0.1667, 0.48], ["Si", 0.6667, 0.5, 0.48], ["Si", 0.8333, 0.8333, 0.48], ["Si", 0.6667, 1.0, 0.48], ["Si", 0.8333, 0.3333, 0.48], ["Si", 0.0, 0.6667, 0.48], ["Si", 0.0, 0.1667, 0.48], ["C", 0.1667, 0.6667, 0.4665], ["C", 0.3333, 0.0, 0.4665], ["C", 0.1667, 0.1667, 0.4665], ["C", 0.3333, 0.5, 0.4665], ["C", 0.5, 0.8333, 0.4665], ["C", 0.5, 0.3333, 0.4665], ["C", 0.6667, 0.6667, 0.4665], ["C", 0.8333, 0.0, 0.4665], ["C", 0.6667, 0.1667, 0.4665], ["C", 0.8333, 0.5, 0.4665], ["C", 0.0, 0.8333, 0.4665], ["C", 0.0, 0.3333, 0.4665], ["Si", 0.1667, 0.6667, 0.426], ["Si", 0.3333, 0.0, 0.426], ["Si", 0.1667, 0.1667, 0.426], ["Si", 0.3333, 0.5, 0.426], ["Si", 0.5, 0.8333, 0.426], ["Si", 0.5, 0.3333, 0.426], ["Si", 0.6667, 0.6667, 0.426], ["Si", 0.8333, 0.0, 0.426], ["Si", 0.6667, 0.1667, 0.426], ["Si", 0.8333, 0.5, 0.426], ["Si", 0.0, 0.8333, 0.426], ["Si", 0.0, 0.3333, 0.426], ["C", 1.0, 0.5, 0.4126], ["C", 0.1667, 0.8333, 0.4126], ["C", 0.0, 0.0, 0.4126], ["C", 0.1667, 0.3333, 0.4126], ["C", 0.3333, 0.6667, 0.4126], ["C", 0.3333, 0.1667, 0.4126], ["C", 0.5, 0.5, 0.4126], ["C", 0.6667, 0.8333, 0.4126], ["C", 0.5, 1.0, 0.4126], ["C", 0.6667, 0.3333, 0.4126], ["C", 0.8333, 0.6667, 0.4126], ["C", 0.8333, 0.1667, 0.4126], ["Si", 1.0, 0.5, 0.372], ["Si", 0.1667, 0.8333, 0.372], ["Si", 0.0, 0.0, 0.372], ["Si", 0.1667, 0.3333, 0.372], ["Si", 0.3333, 0.6667, 0.372], ["Si", 0.3333, 0.1667, 0.372], ["Si", 0.5, 0.5, 0.372], ["Si", 0.6667, 0.8333, 0.372], ["Si", 0.5, 1.0, 0.372], ["Si", 0.6667, 0.3333, 0.372], ["Si", 0.8333, 0.6667, 0.372], ["Si", 0.8333, 0.1667, 0.372], ["C", 0.1667, 0.6667, 0.3584], ["C", 0.3333, 0.0, 0.3584], ["C", 0.1667, 0.1667, 0.3584], ["C", 0.3333, 0.5, 0.3584], ["C", 0.5, 0.8333, 0.3584], ["C", 0.5, 0.3333, 0.3584], ["C", 0.6667, 0.6667, 0.3584], ["C", 0.8333, 0.0, 0.3584], ["C", 0.6667, 0.1667, 0.3584], ["C", 0.8333, 0.5, 0.3584], ["C", 0.0, 0.8333, 0.3584], ["C", 0.0, 0.3333, 0.3584], ["H", 0.1667, 0.6667, 0.3355], ["H", 0.3333, 0.0, 0.3355], ["H", 0.1667, 0.1667, 0.3355], ["H", 0.3333, 0.5, 0.3355], ["H", 0.5, 0.8333, 0.3355], ["H", 0.5, 0.3333, 0.3355], ["H", 0.6667, 0.6667, 0.3355], ["H", 0.8333, 0.0, 0.3355], ["H", 0.6667, 0.1667, 0.3355], ["H", 0.8333, 0.5, 0.3355], ["H", 0.0, 0.8333, 0.3355], ["H", 0.0, 0.3333, 0.3355], ["Si", 1.0, 0.5007, 0.0002], ["Si", 0.1694, 0.8433, 0.9959], ["Si", 0.0055, 0.0041, 0.998], ["Si", 0.1683, 0.3354, 0.9992], ["Si", 0.333, 0.6684, 0.9998], ["Si", 0.3374, 0.1695, 0.9993], ["Si", 0.5045, 0.5017, 0.9992], ["Si", 0.6685, 0.8297, 0.0006], ["Si", 0.5029, 0.9997, 0.999], ["Si", 0.6667, 0.3321, 0.0015], ["Si", 0.8369, 0.6669, 0.0016], ["Si", 0.8322, 0.1663, 0.9998], ["C", 0.1655, 0.6709, 0.0122], ["C", 0.3368, 0.0014, 0.0127], ["C", 0.1695, 0.1698, 0.0133], ["C", 0.336, 0.5017, 0.0131], ["C", 0.5016, 0.8329, 0.0135], ["C", 0.5018, 0.3353, 0.0138], ["C", 0.6688, 0.666, 0.0145], ["C", 0.8357, 0.0012, 0.0126], ["C", 0.6675, 0.1656, 0.0142], ["C", 0.835, 0.4986, 0.0146], ["C", 0.0032, 0.8371, 0.0131], ["C", 0.9997, 0.3333, 0.0134], ["Si", 0.1662, 0.6682, 0.053], ["Si", 0.3335, 0.9997, 0.0531], ["Si", 0.1671, 0.1671, 0.0534], ["Si", 0.3339, 0.5001, 0.0534], ["Si", 0.5, 0.8332, 0.0537], ["Si", 0.4998, 0.3335, 0.0538], ["Si", 0.6667, 0.6665, 0.0542], ["Si", 0.8342, 0.0004, 0.0534], ["Si", 0.6665, 0.1661, 0.054], ["Si", 0.834, 0.4997, 0.0544], ["Si", 0.0016, 0.8347, 0.0533], ["Si", 0.9998, 0.3331, 0.0537], ["C", 0.1667, 0.5, 0.0674], ["C", 0.3333, 0.8333, 0.0674], ["C", 0.1667, 1.0, 0.0674], ["C", 0.3333, 0.3333, 0.0674], ["C", 0.5, 0.6667, 0.0674], ["C", 0.5, 0.1667, 0.0674], ["C", 0.6667, 0.5, 0.0674], ["C", 0.8333, 0.8333, 0.0674], ["C", 0.6667, 1.0, 0.0674], ["C", 0.8333, 0.3333, 0.0674], ["C", 0.0, 0.6667, 0.0674], ["C", 0.0, 0.1667, 0.0674], ["Si", 0.1667, 0.5, 0.1081], ["Si", 0.3333, 0.8333, 0.1081], ["Si", 0.1667, 1.0, 0.1081], ["Si", 0.3333, 0.3333, 0.1081], ["Si", 0.5, 0.6667, 0.1081], ["Si", 0.5, 0.1667, 0.1081], ["Si", 0.6667, 0.5, 0.1081], ["Si", 0.8333, 0.8333, 0.1081], ["Si", 0.6667, 1.0, 0.1081], ["Si", 0.8333, 0.3333, 0.1081], ["Si", 0.0, 0.6667, 0.1081], ["Si", 0.0, 0.1667, 0.1081], ["C", 0.1667, 0.6667, 0.1216], ["C", 0.3333, 0.0, 0.1216], ["C", 0.1667, 0.1667, 0.1216], ["C", 0.3333, 0.5, 0.1216], ["C", 0.5, 0.8333, 0.1216], ["C", 0.5, 0.3333, 0.1216], ["C", 0.6667, 0.6667, 0.1216], ["C", 0.8333, 0.0, 0.1216], ["C", 0.6667, 0.1667, 0.1216], ["C", 0.8333, 0.5, 0.1216], ["C", 0.0, 0.8333, 0.1216], ["C", 0.0, 0.3333, 0.1216], ["Si", 0.1667, 0.6667, 0.1621], ["Si", 0.3333, 0.0, 0.1621], ["Si", 0.1667, 0.1667, 0.1621], ["Si", 0.3333, 0.5, 0.1621], ["Si", 0.5, 0.8333, 0.1621], ["Si", 0.5, 0.3333, 0.1621], ["Si", 0.6667, 0.6667, 0.1621], ["Si", 0.8333, 0.0, 0.1621], ["Si", 0.6667, 0.1667, 0.1621], ["Si", 0.8333, 0.5, 0.1621], ["Si", 0.0, 0.8333, 0.1621], ["Si", 0.0, 0.3333, 0.1621], ["C", 1.0, 0.5, 0.1755], ["C", 0.1667, 0.8333, 0.1755], ["C", 0.0, 0.0, 0.1755], ["C", 0.1667, 0.3333, 0.1755], ["C", 0.3333, 0.6667, 0.1755], ["C", 0.3333, 0.1667, 0.1755], ["C", 0.5, 0.5, 0.1755], ["C", 0.6667, 0.8333, 0.1755], ["C", 0.5, 1.0, 0.1755], ["C", 0.6667, 0.3333, 0.1755], ["C", 0.8333, 0.6667, 0.1755], ["C", 0.8333, 0.1667, 0.1755], ["Si", 1.0, 0.5, 0.2161], ["Si", 0.1667, 0.8333, 0.2161], ["Si", 0.0, 0.0, 0.2161], ["Si", 0.1667, 0.3333, 0.2161], ["Si", 0.3333, 0.6667, 0.2161], ["Si", 0.3333, 0.1667, 0.2161], ["Si", 0.5, 0.5, 0.2161], ["Si", 0.6667, 0.8333, 0.2161], ["Si", 0.5, 1.0, 0.2161], ["Si", 0.6667, 0.3333, 0.2161], ["Si", 0.8333, 0.6667, 0.2161], ["Si", 0.8333, 0.1667, 0.2161], ["C", 0.1667, 0.6667, 0.2297], ["C", 0.3333, 0.0, 0.2297], ["C", 0.1667, 0.1667, 0.2297], ["C", 0.3333, 0.5, 0.2297], ["C", 0.5, 0.8333, 0.2297], ["C", 0.5, 0.3333, 0.2297], ["C", 0.6667, 0.6667, 0.2297], ["C", 0.8333, 0.0, 0.2297], ["C", 0.6667, 0.1667, 0.2297], ["C", 0.8333, 0.5, 0.2297], ["C", 0.0, 0.8333, 0.2297], ["C", 0.0, 0.3333, 0.2297], ["H", 0.1667, 0.6667, 0.2526], ["H", 0.3333, 0.0, 0.2526], ["H", 0.1667, 0.1667, 0.2526], ["H", 0.3333, 0.5, 0.2526], ["H", 0.5, 0.8333, 0.2526], ["H", 0.5, 0.3333, 0.2526], ["H", 0.6667, 0.6667, 0.2526], ["H", 0.8333, 0.0, 0.2526], ["H", 0.6667, 0.1667, 0.2526], ["H", 0.8333, 0.5, 0.2526], ["H", 0.0, 0.8333, 0.2526], ["H", 0.0, 0.3333, 0.2526], ["O", 0.2804, 0.2489, 0.8621], ["Sn", 0.6479, 0.9592, 0.9404], ["O", 0.2577, 0.252, 0.9158], ["O", 0.8499, 0.6183, 0.7496], ["Sn", 0.1857, 0.5088, 0.9409], ["O", 0.8391, 0.6524, 0.9676], ["O", 0.1618, 0.3442, 0.9647], ["P", 0.3262, 0.3045, 0.8289], ["O", 0.7102, 0.5292, 0.6643], ["O", 0.1399, 0.8225, 0.6214], ["O", 0.0058, 0.8105, 0.8437], ["O", 0.7827, 0.933, 0.6652], ["P", 0.9033, 0.8635, 0.8414], ["O", 0.9951, 0.4867, 0.9641], ["Sn", 0.6395, 0.561, 0.8085], ["O", 0.2954, 0.0271, 0.6692], ["O", 0.6587, 0.4056, 0.784], ["Sn", 0.9919, 0.2227, 0.8387], ["O", 0.1013, 0.3983, 0.8673], ["O", 0.1718, 0.3545, 0.6242], ["O", 0.4464, 0.4716, 0.8282], ["O", 0.0194, 0.0178, 0.9637], ["Sn", 0.964, 0.9266, 0.72], ["Sn", 0.7082, 0.4259, 0.8774], ["O", 0.3438, 0.5236, 0.9163], ["O", 0.5646, 0.9379, 0.7687], ["O", 0.712, 0.4605, 0.836], ["P", 0.7152, 0.6322, 0.7429], ["O", 0.6698, 0.3567, 0.622], ["O", 0.9788, 0.1753, 0.6652], ["O", 0.2573, 0.7426, 0.6628], ["P", 0.0369, 0.4622, 0.8878], ["O", 0.566, 0.0838, 0.8129], ["O", 0.7591, 0.7654, 0.7233], ["O", 0.0333, 0.4647, 0.6711], ["O", 0.0168, 0.9672, 0.6782], ["Sn", 0.2128, 0.8354, 0.6955], ["O", 0.9122, 0.3319, 0.8199], ["O", 0.7743, 0.2592, 0.7668], ["O", 0.4199, 0.941, 0.7106], ["O", 0.0015, 0.5527, 0.623], ["P", 0.887, 0.8937, 0.9035], ["O", 0.5131, 0.8288, 0.8187], ["O", 0.4894, 0.7968, 0.918], ["O", 0.6086, 0.111, 0.6739], ["O", 0.6912, 0.0485, 0.7167], ["O", 0.9221, 0.4849, 0.8736], ["P", 0.6888, 0.1148, 0.8792], ["P", 0.3297, 0.1699, 0.6572], ["O", 0.9698, 0.0248, 0.8324], ["P", 0.9408, 0.0222, 0.6581], ["O", 0.655, 0.8383, 0.6198], ["P", 0.5694, 0.0753, 0.7057], ["Sn", 0.37, 0.8117, 0.8536], ["O", 0.9864, 0.007, 0.6261], ["O", 0.521, 0.479, 0.6244], ["O", 0.3762, 0.2167, 0.8139], ["O", 0.1297, 0.9032, 0.7252], ["Sn", 0.1559, 0.3654, 0.6673], ["O", 0.5167, 0.9977, 0.9644], ["P", 0.3673, 0.6962, 0.6562], ["P", 0.0049, 0.6911, 0.6363], ["O", 0.974, 0.3532, 0.9147], ["Sn", 0.7746, 0.0757, 0.7558], ["O", 0.1851, 0.3006, 0.8191], ["P", 0.4648, 0.6592, 0.9021], ["P", 0.5975, 0.9641, 0.8012], ["O", 0.3129, 0.1586, 0.6235], ["Sn", 0.6476, 0.991, 0.6458], ["O", 0.4337, 0.6684, 0.8707], ["O", 0.7515, 0.4626, 0.9188], ["O", 0.4946, 0.2848, 0.6609], ["O", 0.8878, 0.4048, 0.7162], ["O", 0.8375, 0.1428, 0.8704], ["O", 0.0499, 0.9941, 0.903], ["O", 0.6124, 0.4867, 0.728], ["O", 0.8165, 0.1627, 0.9638], ["O", 0.8688, 0.6871, 0.6218], ["O", 0.3443, 0.1757, 0.965], ["Sn", 0.7271, 0.3863, 0.7413], ["O", 0.5168, 0.5078, 0.9645], ["O", 0.1494, 0.5992, 0.9038], ["O", 0.6662, 0.3292, 0.9668], ["O", 0.7648, 0.7654, 0.8228], ["O", 0.3225, 0.6696, 0.9654], ["O", 0.7678, 0.0359, 0.8003], ["O", 0.3509, 0.6754, 0.6226], ["O", 0.6714, 0.8195, 0.9657], ["O", 0.8076, 0.9649, 0.9167], ["O", 0.2521, 0.2398, 0.6706], ["Sn", 0.1883, 0.0487, 0.9378], ["O", 0.6573, 0.2268, 0.8647], ["O", 0.1206, 0.3921, 0.7112], ["O", 0.827, 0.8596, 0.8719], ["O", 0.1289, 0.637, 0.7149], ["O", 0.341, 0.553, 0.6685], ["O", 0.5736, 0.2064, 0.7207], ["O", 0.0105, 0.7176, 0.6675], ["O", 0.1736, 0.87, 0.9616], ["O", 0.5715, 0.966, 0.8723], ["O", 0.3364, 0.0899, 0.8991], ["P", 0.3467, 0.2358, 0.8922], ["O", 0.5123, 0.8087, 0.6671], ["Sn", 0.6885, 0.6023, 0.9392], ["Sn", 0.7196, 0.2931, 0.8095], ["Sn", 0.8115, 0.3304, 0.9412], ["O", 0.8073, 0.1563, 0.6227], ["O", 0.8625, 0.7544, 0.9173], ["O", 0.6858, 0.1403, 0.9131], ["O", 0.4929, 0.9969, 0.6214], ["P", 0.6078, 0.425, 0.6443], ["O", 0.9451, 0.0645, 0.7441], ["P", 0.0428, 0.4791, 0.7043], ["O", 0.6441, 0.6542, 0.7702], ["O", 0.5043, 0.3626, 0.8896], ["O", 0.5999, 0.6412, 0.9046]]}, "structure_after_r2scan": {"lattice_angstrom": [[9.228, 5.328, 0.0], [-9.228, 5.328, 0.0], [0.0, 0.0, 46.599]], "sites_fractional": [["Si", 0.9997, 0.5067, 0.5882], ["Si", 0.1649, 0.8345, 0.5865], ["Si", 0.9943, 0.0029, 0.5897], ["Si", 0.166, 0.3379, 0.5903], ["Si", 0.3388, 0.6699, 0.5877], ["Si", 0.328, 0.1646, 0.5884], ["Si", 0.5025, 0.4966, 0.5892], ["Si", 0.6642, 0.8347, 0.5864], ["Si", 0.4981, 0.9996, 0.5875], ["Si", 0.6657, 0.3349, 0.587], ["Si", 0.8367, 0.6712, 0.5867], ["Si", 0.8273, 0.1657, 0.589], ["C", 0.1689, 0.6682, 0.5745], ["C", 0.3304, 0.0006, 0.5747], ["C", 0.1628, 0.168, 0.576], ["C", 0.3362, 0.5003, 0.5757], ["C", 0.4979, 0.8343, 0.5728], ["C", 0.4962, 0.3299, 0.5746], ["C", 0.6665, 0.6649, 0.5751], ["C", 0.8328, 0.0023, 0.5741], ["C", 0.6642, 0.1686, 0.5742], ["C", 0.8326, 0.502, 0.5739], ["C", 0.9998, 0.8392, 0.5741], ["C", 0.9975, 0.3365, 0.5765], ["Si", 0.1676, 0.6668, 0.5341], ["Si", 0.3331, 0.0002, 0.5341], ["Si", 0.1656, 0.1668, 0.5349], ["Si", 0.3344, 0.4999, 0.5348], ["Si", 0.4996, 0.8336, 0.5335], ["Si", 0.4989, 0.3325, 0.5342], ["Si", 0.6665, 0.666, 0.5343], ["Si", 0.8341, 0.001, 0.5342], ["Si", 0.6666, 0.1671, 0.5341], ["Si", 0.8334, 0.5001, 0.5338], ["Si", 0.9999, 0.8353, 0.5339], ["Si", 0.9995, 0.334, 0.5351], ["C", 0.1667, 0.5, 0.5207], ["C", 0.3333, 0.8333, 0.5207], ["C", 0.1667, 1.0, 0.5207], ["C", 0.3333, 0.3333, 0.5207], ["C", 0.5, 0.6667, 0.5207], ["C", 0.5, 0.1667, 0.5207], ["C", 0.6667, 0.5, 0.5207], ["C", 0.8333, 0.8333, 0.5207], ["C", 0.6667, 1.0, 0.5207], ["C", 0.8333, 0.3333, 0.5207], ["C", 0.0, 0.6667, 0.5207], ["C", 0.0, 0.1667, 0.5207], ["Si", 0.1667, 0.5, 0.48], ["Si", 0.3333, 0.8333, 0.48], ["Si", 0.1667, 1.0, 0.48], ["Si", 0.3333, 0.3333, 0.48], ["Si", 0.5, 0.6667, 0.48], ["Si", 0.5, 0.1667, 0.48], ["Si", 0.6667, 0.5, 0.48], ["Si", 0.8333, 0.8333, 0.48], ["Si", 0.6667, 1.0, 0.48], ["Si", 0.8333, 0.3333, 0.48], ["Si", 0.0, 0.6667, 0.48], ["Si", 0.0, 0.1667, 0.48], ["C", 0.1667, 0.6667, 0.4665], ["C", 0.3333, 0.0, 0.4665], ["C", 0.1667, 0.1667, 0.4665], ["C", 0.3333, 0.5, 0.4665], ["C", 0.5, 0.8333, 0.4665], ["C", 0.5, 0.3333, 0.4665], ["C", 0.6667, 0.6667, 0.4665], ["C", 0.8333, 0.0, 0.4665], ["C", 0.6667, 0.1667, 0.4665], ["C", 0.8333, 0.5, 0.4665], ["C", 0.0, 0.8333, 0.4665], ["C", 0.0, 0.3333, 0.4665], ["Si", 0.1667, 0.6667, 0.426], ["Si", 0.3333, 0.0, 0.426], ["Si", 0.1667, 0.1667, 0.426], ["Si", 0.3333, 0.5, 0.426], ["Si", 0.5, 0.8333, 0.426], ["Si", 0.5, 0.3333, 0.426], ["Si", 0.6667, 0.6667, 0.426], ["Si", 0.8333, 0.0, 0.426], ["Si", 0.6667, 0.1667, 0.426], ["Si", 0.8333, 0.5, 0.426], ["Si", 0.0, 0.8333, 0.426], ["Si", 0.0, 0.3333, 0.426], ["C", 1.0, 0.5, 0.4126], ["C", 0.1667, 0.8333, 0.4126], ["C", 0.0, 0.0, 0.4126], ["C", 0.1667, 0.3333, 0.4126], ["C", 0.3333, 0.6667, 0.4126], ["C", 0.3333, 0.1667, 0.4126], ["C", 0.5, 0.5, 0.4126], ["C", 0.6667, 0.8333, 0.4126], ["C", 0.5, 1.0, 0.4126], ["C", 0.6667, 0.3333, 0.4126], ["C", 0.8333, 0.6667, 0.4126], ["C", 0.8333, 0.1667, 0.4126], ["Si", 1.0, 0.5, 0.372], ["Si", 0.1667, 0.8333, 0.372], ["Si", 0.0, 0.0, 0.372], ["Si", 0.1667, 0.3333, 0.372], ["Si", 0.3333, 0.6667, 0.372], ["Si", 0.3333, 0.1667, 0.372], ["Si", 0.5, 0.5, 0.372], ["Si", 0.6667, 0.8333, 0.372], ["Si", 0.5, 1.0, 0.372], ["Si", 0.6667, 0.3333, 0.372], ["Si", 0.8333, 0.6667, 0.372], ["Si", 0.8333, 0.1667, 0.372], ["C", 0.1667, 0.6667, 0.3584], ["C", 0.3333, 0.0, 0.3584], ["C", 0.1667, 0.1667, 0.3584], ["C", 0.3333, 0.5, 0.3584], ["C", 0.5, 0.8333, 0.3584], ["C", 0.5, 0.3333, 0.3584], ["C", 0.6667, 0.6667, 0.3584], ["C", 0.8333, 0.0, 0.3584], ["C", 0.6667, 0.1667, 0.3584], ["C", 0.8333, 0.5, 0.3584], ["C", 0.0, 0.8333, 0.3584], ["C", 0.0, 0.3333, 0.3584], ["H", 0.1667, 0.6667, 0.3355], ["H", 0.3333, 0.0, 0.3355], ["H", 0.1667, 0.1667, 0.3355], ["H", 0.3333, 0.5, 0.3355], ["H", 0.5, 0.8333, 0.3355], ["H", 0.5, 0.3333, 0.3355], ["H", 0.6667, 0.6667, 0.3355], ["H", 0.8333, 0.0, 0.3355], ["H", 0.6667, 0.1667, 0.3355], ["H", 0.8333, 0.5, 0.3355], ["H", 0.0, 0.8333, 0.3355], ["H", 0.0, 0.3333, 0.3355], ["Si", 0.9992, 0.4981, 0.9997], ["Si", 0.1696, 0.8405, 0.9961], ["Si", 0.0056, 0.0021, 0.998], ["Si", 0.1684, 0.3333, 0.9992], ["Si", 0.3331, 0.6666, 0.9996], ["Si", 0.3375, 0.1678, 0.9991], ["Si", 0.5053, 0.5001, 0.999], ["Si", 0.668, 0.8279, 0.0009], ["Si", 0.5034, 0.9978, 0.9987], ["Si", 0.6674, 0.3309, 0.0011], ["Si", 0.8359, 0.6651, 0.0013], ["Si", 0.8325, 0.1634, 0.9998], ["C", 0.1639, 0.6676, 0.0123], ["C", 0.3356, 0.9981, 0.0127], ["C", 0.1685, 0.1667, 0.0133], ["C", 0.3352, 0.499, 0.013], ["C", 0.4997, 0.8302, 0.0137], ["C", 0.501, 0.3321, 0.0137], ["C", 0.6676, 0.6635, 0.0147], ["C", 0.8348, 0.998, 0.0129], ["C", 0.6665, 0.1631, 0.014], ["C", 0.8343, 0.4964, 0.0145], ["C", 0.0016, 0.8335, 0.0132], ["C", 0.9989, 0.3305, 0.0134], ["Si", 0.1663, 0.6679, 0.0532], ["Si", 0.334, 0.9998, 0.0532], ["Si", 0.1674, 0.1672, 0.0535], ["Si", 0.3345, 0.5003, 0.0534], ["Si", 0.5, 0.8332, 0.0538], ["Si", 0.5002, 0.3335, 0.0538], ["Si", 0.6669, 0.6663, 0.0543], ["Si", 0.8347, 0.0004, 0.0535], ["Si", 0.6667, 0.1662, 0.054], ["Si", 0.8342, 0.4997, 0.0543], ["Si", 0.0016, 0.8344, 0.0534], ["Si", 0.9999, 0.333, 0.0537], ["C", 0.1667, 0.5, 0.0674], ["C", 0.3333, 0.8333, 0.0674], ["C", 0.1667, 1.0, 0.0674], ["C", 0.3333, 0.3333, 0.0674], ["C", 0.5, 0.6667, 0.0674], ["C", 0.5, 0.1667, 0.0674], ["C", 0.6667, 0.5, 0.0674], ["C", 0.8333, 0.8333, 0.0674], ["C", 0.6667, 1.0, 0.0674], ["C", 0.8333, 0.3333, 0.0674], ["C", 0.0, 0.6667, 0.0674], ["C", 0.0, 0.1667, 0.0674], ["Si", 0.1667, 0.5, 0.1081], ["Si", 0.3333, 0.8333, 0.1081], ["Si", 0.1667, 1.0, 0.1081], ["Si", 0.3333, 0.3333, 0.1081], ["Si", 0.5, 0.6667, 0.1081], ["Si", 0.5, 0.1667, 0.1081], ["Si", 0.6667, 0.5, 0.1081], ["Si", 0.8333, 0.8333, 0.1081], ["Si", 0.6667, 1.0, 0.1081], ["Si", 0.8333, 0.3333, 0.1081], ["Si", 0.0, 0.6667, 0.1081], ["Si", 0.0, 0.1667, 0.1081], ["C", 0.1667, 0.6667, 0.1216], ["C", 0.3333, 0.0, 0.1216], ["C", 0.1667, 0.1667, 0.1216], ["C", 0.3333, 0.5, 0.1216], ["C", 0.5, 0.8333, 0.1216], ["C", 0.5, 0.3333, 0.1216], ["C", 0.6667, 0.6667, 0.1216], ["C", 0.8333, 0.0, 0.1216], ["C", 0.6667, 0.1667, 0.1216], ["C", 0.8333, 0.5, 0.1216], ["C", 0.0, 0.8333, 0.1216], ["C", 0.0, 0.3333, 0.1216], ["Si", 0.1667, 0.6667, 0.1621], ["Si", 0.3333, 0.0, 0.1621], ["Si", 0.1667, 0.1667, 0.1621], ["Si", 0.3333, 0.5, 0.1621], ["Si", 0.5, 0.8333, 0.1621], ["Si", 0.5, 0.3333, 0.1621], ["Si", 0.6667, 0.6667, 0.1621], ["Si", 0.8333, 0.0, 0.1621], ["Si", 0.6667, 0.1667, 0.1621], ["Si", 0.8333, 0.5, 0.1621], ["Si", 0.0, 0.8333, 0.1621], ["Si", 0.0, 0.3333, 0.1621], ["C", 1.0, 0.5, 0.1755], ["C", 0.1667, 0.8333, 0.1755], ["C", 0.0, 0.0, 0.1755], ["C", 0.1667, 0.3333, 0.1755], ["C", 0.3333, 0.6667, 0.1755], ["C", 0.3333, 0.1667, 0.1755], ["C", 0.5, 0.5, 0.1755], ["C", 0.6667, 0.8333, 0.1755], ["C", 0.5, 1.0, 0.1755], ["C", 0.6667, 0.3333, 0.1755], ["C", 0.8333, 0.6667, 0.1755], ["C", 0.8333, 0.1667, 0.1755], ["Si", 1.0, 0.5, 0.2161], ["Si", 0.1667, 0.8333, 0.2161], ["Si", 0.0, 0.0, 0.2161], ["Si", 0.1667, 0.3333, 0.2161], ["Si", 0.3333, 0.6667, 0.2161], ["Si", 0.3333, 0.1667, 0.2161], ["Si", 0.5, 0.5, 0.2161], ["Si", 0.6667, 0.8333, 0.2161], ["Si", 0.5, 1.0, 0.2161], ["Si", 0.6667, 0.3333, 0.2161], ["Si", 0.8333, 0.6667, 0.2161], ["Si", 0.8333, 0.1667, 0.2161], ["C", 0.1667, 0.6667, 0.2297], ["C", 0.3333, 0.0, 0.2297], ["C", 0.1667, 0.1667, 0.2297], ["C", 0.3333, 0.5, 0.2297], ["C", 0.5, 0.8333, 0.2297], ["C", 0.5, 0.3333, 0.2297], ["C", 0.6667, 0.6667, 0.2297], ["C", 0.8333, 0.0, 0.2297], ["C", 0.6667, 0.1667, 0.2297], ["C", 0.8333, 0.5, 0.2297], ["C", 0.0, 0.8333, 0.2297], ["C", 0.0, 0.3333, 0.2297], ["H", 0.1667, 0.6667, 0.2526], ["H", 0.3333, 0.0, 0.2526], ["H", 0.1667, 0.1667, 0.2526], ["H", 0.3333, 0.5, 0.2526], ["H", 0.5, 0.8333, 0.2526], ["H", 0.5, 0.3333, 0.2526], ["H", 0.6667, 0.6667, 0.2526], ["H", 0.8333, 0.0, 0.2526], ["H", 0.6667, 0.1667, 0.2526], ["H", 0.8333, 0.5, 0.2526], ["H", 0.0, 0.8333, 0.2526], ["H", 0.0, 0.3333, 0.2526], ["O", 0.281, 0.2193, 0.862], ["Sn", 0.6398, 0.9421, 0.9398], ["O", 0.2573, 0.2363, 0.9151], ["O", 0.8457, 0.5953, 0.7511], ["Sn", 0.1835, 0.5019, 0.9409], ["O", 0.8364, 0.6513, 0.9674], ["O", 0.1605, 0.3383, 0.9648], ["P", 0.3266, 0.2772, 0.8289], ["O", 0.7059, 0.524, 0.6648], ["O", 0.139, 0.8182, 0.6217], ["O", 0.9984, 0.786, 0.8447], ["O", 0.7809, 0.9265, 0.6653], ["P", 0.8965, 0.8402, 0.8415], ["O", 0.9933, 0.4808, 0.9638], ["Sn", 0.6367, 0.5335, 0.8078], ["O", 0.2953, 0.0193, 0.6693], ["O", 0.6516, 0.3758, 0.7838], ["Sn", 0.9933, 0.2011, 0.8389], ["O", 0.1024, 0.3775, 0.8676], ["O", 0.1693, 0.3477, 0.6242], ["O", 0.4469, 0.4435, 0.8287], ["O", 0.0188, 0.0108, 0.9637], ["Sn", 0.9584, 0.9105, 0.719], ["Sn", 0.7078, 0.404, 0.8762], ["O", 0.3393, 0.5066, 0.9173], ["O", 0.5485, 0.9115, 0.7679], ["O", 0.7146, 0.4379, 0.835], ["P", 0.7135, 0.6111, 0.7433], ["O", 0.6684, 0.3536, 0.6222], ["O", 0.9781, 0.1672, 0.6656], ["O", 0.2533, 0.7288, 0.6626], ["P", 0.0367, 0.442, 0.8875], ["O", 0.5614, 0.0543, 0.8136], ["O", 0.7566, 0.7458, 0.7244], ["O", 0.0292, 0.4512, 0.6713], ["O", 0.0136, 0.9567, 0.6777], ["Sn", 0.2071, 0.8211, 0.695], ["O", 0.9059, 0.3, 0.8195], ["O", 0.7693, 0.2328, 0.7666], ["O", 0.4128, 0.9258, 0.7106], ["O", 0.0007, 0.5478, 0.6232], ["P", 0.8823, 0.8727, 0.9035], ["O", 0.4988, 0.7969, 0.8178], ["O", 0.4829, 0.7785, 0.9175], ["O", 0.6042, 0.1001, 0.6742], ["O", 0.6823, 0.0276, 0.7163], ["O", 0.9196, 0.4594, 0.8729], ["P", 0.6923, 0.0948, 0.879], ["P", 0.3291, 0.1617, 0.6572], ["O", 0.9636, 0.0001, 0.8314], ["P", 0.9388, 0.0146, 0.6578], ["O", 0.6535, 0.8327, 0.6199], ["P", 0.5623, 0.0584, 0.7056], ["Sn", 0.3752, 0.795, 0.8535], ["O", 0.9848, 0.0012, 0.626], ["O", 0.5185, 0.474, 0.6247], ["O", 0.3756, 0.1886, 0.8139], ["O", 0.1218, 0.8855, 0.7248], ["Sn", 0.1564, 0.3567, 0.6671], ["O", 0.5164, 0.9915, 0.9641], ["P", 0.3666, 0.6871, 0.6559], ["P", 0.0039, 0.6858, 0.636], ["O", 0.9762, 0.3392, 0.9154], ["Sn", 0.7622, 0.047, 0.7551], ["O", 0.1856, 0.2747, 0.8197], ["P", 0.4598, 0.6395, 0.9023], ["P", 0.5852, 0.9324, 0.8001], ["O", 0.3117, 0.1525, 0.6237], ["Sn", 0.6462, 0.9845, 0.6455], ["O", 0.4278, 0.646, 0.8708], ["O", 0.7521, 0.4436, 0.9177], ["O", 0.4934, 0.2784, 0.6611], ["O", 0.8875, 0.3863, 0.7171], ["O", 0.8443, 0.1283, 0.8716], ["O", 0.045, 0.9754, 0.9038], ["O", 0.6109, 0.467, 0.7283], ["O", 0.8159, 0.1542, 0.9641], ["O", 0.8678, 0.6822, 0.622], ["O", 0.3415, 0.1678, 0.9649], ["Sn", 0.7251, 0.3658, 0.7411], ["O", 0.5181, 0.5008, 0.9644], ["O", 0.1467, 0.5831, 0.9029], ["O", 0.6703, 0.3288, 0.9664], ["O", 0.758, 0.7364, 0.8238], ["O", 0.3185, 0.6643, 0.9653], ["O", 0.7538, 0.9974, 0.799], ["O", 0.3518, 0.669, 0.6224], ["O", 0.6658, 0.8133, 0.9665], ["O", 0.8011, 0.9395, 0.9176], ["O", 0.25, 0.2297, 0.6709], ["Sn", 0.1857, 0.0364, 0.9379], ["O", 0.6557, 0.2032, 0.8647], ["O", 0.1238, 0.383, 0.711], ["O", 0.8244, 0.8452, 0.8718], ["O", 0.1233, 0.6233, 0.715], ["O", 0.3418, 0.5443, 0.6681], ["O", 0.5683, 0.1878, 0.7216], ["O", 0.0088, 0.708, 0.6675], ["O", 0.1711, 0.8614, 0.9617], ["O", 0.5807, 0.944, 0.8717], ["O", 0.3342, 0.0689, 0.9011], ["P", 0.3466, 0.2143, 0.8924], ["O", 0.5103, 0.8015, 0.6669], ["Sn", 0.6865, 0.577, 0.9381], ["Sn", 0.7144, 0.2626, 0.8084], ["Sn", 0.8112, 0.3155, 0.9411], ["O", 0.8067, 0.1512, 0.623], ["O", 0.8582, 0.7302, 0.9156], ["O", 0.6854, 0.1212, 0.9129], ["O", 0.4917, 0.9919, 0.6217], ["P", 0.6053, 0.4202, 0.6444], ["O", 0.9365, 0.0426, 0.7442], ["P", 0.0415, 0.4658, 0.7044], ["O", 0.6407, 0.6317, 0.7708], ["O", 0.5053, 0.3389, 0.8899], ["O", 0.594, 0.6209, 0.9049]]}, "definitions": "The barrier for holes is the channel's valence edge less the insulator's, and that for electrons is the insulator's conduction edge less the channel's. By our own rule, the glass's valence edge passes over one filled level for every 20 anions, which in oxides usually puts it 0.2 to 0.7 eV under the highest, and with nitrogen can put it further. Its conduction edge passes over up to as many empty levels that are spread over fewer than ten atoms.", "notes_on_the_results": {"why_null": "Most of this design's stacks have no gap, so charge can cross their interfaces and pin the line-up. The mean barriers are left null, as are those of each stack with no gap."}, "run_times": ["r²SCAN and HSE06 on the channel's crystal (8 atoms): 8 s on 16 vCPUs (Intel Xeon).", "melt, quench and vibrations of the glass with PET-MAD, 6 runs (104 atoms): 1,321 to 2,279 s each on 4 vCPUs (AMD EPYC, Intel Xeon).", "r²SCAN relaxation of the glass in the DFT code, 6 runs (104 atoms): 208 to 545 s each on 16 vCPUs (AMD EPYC, Intel Xeon).", "levels of the glass in the DFT code, once with HSE06 and twice with dielectric-dependent PBE0, 6 runs (104 atoms): 262 to 427 s each on 16 vCPUs (AMD EPYC, Intel Xeon).", "melt and quench of the insulator on the channel with PET-MAD, 10 runs (284 atoms): 820 to 1,860 s each on 16 vCPUs (AMD EPYC, Intel Xeon).", "r²SCAN relaxation of the stack in the DFT code, 10 runs (380 atoms): 217 to 698 s each on 16 vCPUs (AMD EPYC, Intel Xeon)."]}